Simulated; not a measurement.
{"formula": "Nb2CSe2", "space_group": "P-3m1", "property": "relaxed structure and formation energy", "method": {"name": "r²SCAN+rVV10", "program": "dft", "known_error": "On layered crystals in our tests, it missed measured formation enthalpies by 0.08 eV per atom and volumes by 1.9% on average. Its competing phases and elements may have used one too. Put on one zero, their energies agreed within 0.13 meV per atom in nine of ten, but about one magnetic run in fifty ended in another state."}, "notes": ["A learned potential took the relaxation's first steps, and DFT finished it. No distortion of lower symmetry was looked for, except any that an order of spins or orbitals brings, so the crystal may be unstable against one.", "The hull is built from a list of measured and predicted phases of these elements, in the same method. Most of those were relaxed by a learned potential and then loosely by DFT, which in a few left the potential's cell as it was.", "In our tests the cohesive energies of 22 transition metals missed by 0.4 eV per atom on average, and a compound carries its elements' errors in proportion.", "The states at the Fermi level are averaged over about 0.1 eV.", "The formation energy is relative to bcc Nb, graphite and trigonal Se."], "structure": {"cell": {"a": 3.323, "c": 9.082}, "sites": [["Nb", "2d", "1/3", "2/3", 0.1279], ["C", "1a", 0, 0, 0], ["Se", "2d", "1/3", "2/3", 0.6754]], "relaxed_in": "r²SCAN+rVV10", "before_relaxation": {"source": "a calculated one from the Open Quantum Materials Database", "space_group": "P-3m1", "cell": {"a": 3.334, "c": 9.925}, "sites": [["Nb", "2d", "1/3", "2/3", 0.118], ["C", "1a", 0, 0, 0], ["Se", "2d", "1/3", "2/3", 0.6992]]}}, "values": {"formation_energy_eV_per_atom": -0.924, "energy_above_hull_meV_per_atom": 9, "cohesive_energy_eV_per_atom": 6.26, "band_gap_eV": 0.0, "states_at_fermi_level_per_eV_per_atom": 0.19, "unenhanced_sommerfeld_coefficient_mJ_per_K2_per_mol_of_atoms": 0.46, "density_g_per_cm3": 6.8, "volume_Å3_per_atom": 17.37, "magnetic_order": "none", "dimensions_of_bonding": 2, "is_polar": false, "nearest_neighbours_Å": {"Nb–C": 2.24, "Nb–Se": 2.62}, "neighbours": {"Nb": "3 C at 2.24 Å, 3 Se at 2.62 Å and 3 Nb at 3.01 Å [NbC₃Se₃ octahedron, angles 79 to 96°]", "C": "6 Nb at 2.24 Å", "Se": "3 Nb at 2.62 Å"}, "lowest_mixture_of_other_formulas": [{"formula": "Nb5Se8", "space_group": "P6_3/mmc", "share_of_atoms": 0.65, "formation_energy_eV_per_atom": -1.054, "structure_is_by_analogy": true}, {"formula": "NbC", "space_group": "Fm-3m", "share_of_atoms": 0.3, "formation_energy_eV_per_atom": -0.667, "structure_is_from": "the Materials Project"}, {"formula": "C", "share_of_atoms": 0.05}], "energy_above_that_mixture_meV_per_atom": -39}, "notes_on_the_results": {"notes": ["Through its 3 C and 3 Se, Nb shares edges with 9 Nb, and corners with 3 Nb (Nb–C–Nb 180°).", "The strongest bonds, judged by their lengths, form layers, and the shortest contact between those is Se–Se at 3.72 Å.", "The crystal lies 9 meV per atom above another structure of this formula, one from our own calculations in space group P3m1. That structure has a formation energy of −0.933 eV per atom and 17.3 Å³ per atom, and is listed with 5 atoms in its primitive cell. On its own mesh of k-points, that structure's gap is zero in r²SCAN+rVV10.", "No lower state came from starting with parallel spins.", "Its electrons could fill whole bands, but these overlap the next by at least 1.00 eV."]}, "run_times": {"relaxation_and_ground_state": ["The learned potential PET-MAD, first guess at the structure, which DFT may not use (5 atoms): 16 s on 4 vCPUs (AMD EPYC).", "r²SCAN+rVV10 single point, 4 runs (5 atoms): from 5 s (432 k-points, light settings) to 8 s (432 k-points, spin-polarised, light settings) on 4 vCPUs (AMD EPYC), summing to 26 s.", "r²SCAN+rVV10 relaxation (5 atoms, 484 k-points, 7 steps): 12 s on 4 vCPUs (AMD EPYC).", "r²SCAN+rVV10 relaxation (5 atoms, 1,125 k-points, 5 steps): 8 s on 16 vCPUs (AMD EPYC).", "r²SCAN+rVV10 single point with band energies (5 atoms, 576 k-points, bands at 323 k-points): 7 s on 16 vCPUs (AMD EPYC).", "Together these used 7.6 vCPU-minutes."]}}